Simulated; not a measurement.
{"formula": "Tl2MnCrS4", "space_group": "Fddd", "property": "magnetocrystalline anisotropy and orbital moments", "method": {"name": "r²SCAN with spin–orbit coupling, in the projected form, by second variation", "program": "dft", "known_error": "Our tests hardly cover such a crystal, and so don't give its error. r²SCAN has no unique form for spins that can tilt. On 60 random magnets with small cells, in the DFT code but with older PAW data and coarser k-meshes, the spin–orbit part in its multicollinear form, which we trust less, differed from the projected form's by a median of 21%, and had the other sign for 6. In the projected form, second variation came within 10% of self-consistent runs for 56 of the 58 of those that had both."}, "notes": ["With so heavy an element, second variation can be a third off a self-consistent result.", "The anisotropy is for 0 K, and includes the dipolar energy. We haven't tested the orbital moments against measurements.", "The remaining notes are on the crystal's structure and ground state.", "Without a U, the gap in r²SCAN+rVV10 of a compound with moments on an open d shell can be several times too narrow.", "r²SCAN+rVV10 can choose the wrong magnetic order, or give one to a crystal that really has none."], "caution": "Some of these results are doubtful; see the notes after them.", "structure": {"origin_choice": 2, "cell": {"a": 5.622, "b": 12.954, "c": 21.802}, "sites": [["Tl", "16g", 0.125, 0.125, 0.4449], ["Mn", "8a", 0.125, 0.125, 0.125], ["Cr", "8b", 0.125, 0.125, 0.625], ["S", "32h", 0.097, 0.2785, 0.933]], "relaxed_in": "r²SCAN+rVV10", "starting_structure": "a calculated one from the Alexandria database"}, "values": {"anisotropy_constant_MJ_per_m3": 0.032, "anisotropy_energy_meV_per_magnetic_atom": 0.02, "easy_axis": "b", "hard_axis": "a", "direction_is_clear_of_the_known_error": false, "orbital_moments_μB": {"spins along b": {"Mn": 0.008, "Cr": -0.011}, "spins along c": {"Mn": 0.01, "Cr": -0.016}}}, "ground_state": {"method": "r²SCAN+rVV10", "program": "dft", "energy_above_hull_meV_per_atom": 118, "magnetic_order": "antiferromagnetic"}, "notes_on_the_results": {"notes": ["In the calculated order, spins are opposed in all of the Cr–Mn pairs at 2.81 Å. The real crystal's pattern can be another.", "These values may be far off, even in sign, since it is an insulator whose Cr has 2 of one spin's d orbitals, and none of the other's, over 80% full.", "Spin–orbit coupling is added to the collinear state by second variation. In r²SCAN the spin moments within atomic spheres are Mn ±3.92, Cr ±1.43 μB. The magnetic atoms are taken to be those of Mn and Cr. Without spin–orbit coupling, and on a rough k-mesh, the gap is about 0.5 eV.", "The easiest direction comes out as b. Spins along c cost 0.0199 meV per magnetic atom more, and along a, the hardest, 0.0691. The barrier between the first two is K = 0.0322 MJ/m³, to within about 0.0053 from the k-points and their smearing. K is less than semilocal functionals usually miss by in an insulator, so which direction is easier isn't settled.", "In meV per magnetic atom, the energy along c less that along b is made of +0.0145 from spin–orbit coupling in second variation and +0.0055 from the dipolar fields between the atoms (without a sample's shape). Half the change in each element's spin–orbit energy is Tl +0.0056, Mn +0.0068, Cr +0.0085, S −0.0089. That splits what two elements cause together equally between them, and would add up to the first part if second order were exact.", "Orbital moments are means over a site's atoms, projected on orthogonalised (Löwdin) atomic orbitals, in second variation, and positive where parallel to the atom's spin.", "The dipolar part is summed over the spin density of the run without spin–orbit coupling. It leaves out each atom's field on itself, taking an atom to be all the points that lie nearest to it. With touching spheres as the atoms, it would be +0.0057 meV per magnetic atom, in place of +0.0055.", "In its projected form, r²SCAN sees the spin density only along the direction that is being tested, so a tilt of the spins away from that direction has no exchange field.", "The finest k-mesh has 600 points, with a smearing of 0.05 eV. The directions are compared by their free energies at that smearing. The PAW data and the cutoff, of 528 eV, are the defaults of the DFT code."]}, "run_times": {"this_property": ["r²SCAN single point (16 atoms, 75 k-points, spin-polarised): 46 s on 4 vCPUs (Intel Xeon).", "NumPy and SciPy, dipolar sum over the spin density: 16 s on 4 vCPUs (Intel Xeon).", "r²SCAN single point with force-theorem magnetic anisotropy, continued from the converged state (16 atoms, 75 k-points, 600-point k-mesh for the non-self-consistent bands, spin-polarised): 7.1 min on 4 vCPUs (Intel Xeon).", "Together these used 33 vCPU-minutes."]}}